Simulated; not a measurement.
{"material": "amorphous Ge₃₁As₁₂Se₅₇", "family": "chalcogenide glasses", "design": {"Ge": 31, "As": 12, "Sb": 0, "Si": 0, "Ga": 0, "chalcogens": {"Se": 100}}, "nominal_atomic_percent": {"Ge": 31, "As": 12, "Se": 57.0}, "method": "A learned potential (a NEP fitted to r²SCAN-D3) cooled 16 melts of about 400 atoms from 1400 K at 0.5 K/ps in LAMMPS. The melts were cooled under 0.1 GPa, which was then released. The densities and neighbours are the potential's, at 300 K, over the 16 that stayed amorphous. The mean coordination counts an atom's neighbours, which lie within 1.18 times the sum of the covalent radii. The neighbours are counted in the same way. The rest are means over small cells, which the potential quenched faster. r²SCAN-D3 in the DFT code relaxed the atoms without spin, in a cell whose volume the potential had set, and HSE06 was run on the result. A gap lies between a cell's highest filled and lowest empty levels at Γ. The gap without tail states leaves about four orbitals per hundred atoms out of each band. The formation energy is from the elements' crystals, with no correction. The quench is many orders of magnitude faster than any real melt's, and the glass has no hydrogen or pores, so a deposited film may be denser or lighter. This composition may crystallise or unmix when it is really melted. In tests r²SCAN-D3 lowered the potential's resting cells by 20 to 75 meV/atom, so the potential's structures are approximate.", "check_against_measurements": {"summary": "This method's density was compared with 44 bulk chalcogenide glasses. It was 5% low on average and 12% low at worst, and a change between any two was off by 4.4% (root mean square). Between like glasses of one series it did no better than keeping the volume of an atom constant. The error follows the composition, for a reason that is unchecked. Ge–As–Se glasses with at most 25% Ge and at least 60% Se were 6 to 10% too light and GeS₂ 12%, while selenides with 33 to 40% Ge were within 2%, glasses with Ga within about 3%, and tellurides 0 to 5% too light. The number density is the same quantity over the known mean mass, so it has the same errors. No deposited film was compared, and nor was any gap, formation energy or coordination number.", "properties": {"density": {"bar": "met", "least_change_taken_as_resolved": "13%"}, "number density": {"bar": "met", "least_change_taken_as_resolved": "13%"}}}, "density_g_per_cm3": {"mean": 4.26, "standard_error": 0.012}, "atoms_per_nm3": {"mean": 33.527, "standard_error": 0.096}, "mean_coordination": {"mean": 2.757, "standard_error": 0.004}, "formation_energy_ev_per_atom": {"mean": -0.131, "standard_error": 0.002}, "r2scan_gap_ev": {"mean": 0.859, "standard_error": 0.125}, "r2scan_gap_without_tail_states_ev": {"mean": 1.537, "standard_error": 0.068}, "hse06_gap_ev": {"mean": 1.244, "standard_error": 0.138}, "hse06_gap_without_tail_states_ev": {"mean": 2.009, "standard_error": 0.074}, "each_glass_density_g_per_cm3": [4.289, 4.263, 4.263, 4.342, 4.244, 4.333, 4.203, 4.236, 4.297, 4.268, 4.188, 4.266, 4.198, 4.303, 4.286, 4.184], "neighbours": {"As": {"As": {"number": 0.747, "distance_angstrom": 2.521}, "Ge": {"number": 0.733, "distance_angstrom": 2.5}, "Se": {"number": 1.546, "distance_angstrom": 2.435}}, "Ge": {"As": {"number": 0.284, "distance_angstrom": 2.5}, "Ge": {"number": 0.206, "distance_angstrom": 2.559}, "Se": {"number": 3.315, "distance_angstrom": 2.426}}, "Se": {"As": {"number": 0.325, "distance_angstrom": 2.435}, "Ge": {"number": 1.803, "distance_angstrom": 2.426}, "Se": {"number": 0.002, "distance_angstrom": 2.505}}}, "small_cells": {"asked": 6, "relaxed": 6, "with_hse06": 6, "whose_relaxation_ended_early": 0, "with_crystalline_order": 0}, "run_times": ["a learned potential's quench at 0.5 K/ps in LAMMPS, 4 melts to a run, 4 runs (400 atoms): 7,455 to 8,074 s each on 4 vCPUs (AMD EPYC).", "a learned potential's quench of 6 small cells in LAMMPS (81 atoms): 319 s on 4 vCPUs (AMD EPYC).", "r²SCAN-D3 relaxation, 6 runs (78 to 81 atoms): 129 to 376 s each on 16 vCPUs (AMD EPYC).", "r²SCAN-D3 single point, 6 runs (78 to 81 atoms): 9 to 25 s each on 16 vCPUs (AMD EPYC, Intel Xeon).", "HSE06 single point, 6 runs (78 to 81 atoms): 32 to 63 s each on 16 vCPUs (AMD EPYC, Intel Xeon)."]}